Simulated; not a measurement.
{"formula": "AgZn3F8", "space_group": "Cm", "property": "Bader charges", "method": {"name": "r²SCAN, with Bader's analysis of the density", "program": "our DFT code", "known_error": "In our tests on over 100 crystals, our DFT code's and VASP's mean charges of an element differed by 0.01 e in the median, and by about 0.3 e at most, in perchlorates, where our DFT code's match a calculation with all the electrons."}, "notes": ["Sites are numbered by element in the order of the structure's list, and are given only where an element's atoms differ by 0.05 e or more.", "A Bader charge is not an oxidation state: in a salt it's usually smaller, and in an alloy it also counts how the atoms share the space.", "Our own script averages the atoms' charges, and gives any maximum of the density on a bond between two like atoms of a non-metal or metalloid to those atoms.", "The remaining notes are on the crystal's structure and ground state.", "r²SCAN can choose the wrong magnetic order, or give one to a crystal that really has none."], "caution": "The crystal's structure or ground state is in some doubt; see the notes after the results.", "values": {"mean_charges_e": {"Ag": 1.28, "Zn": 1.53, "F": -0.73}, "charges_of_unlike_sites_e": {"F1": -0.64, "F2": -0.74, "F3": -0.76, "F4": -0.75, "F5": -0.75, "F6": -0.77, "F7": -0.7, "F8": -0.77}, "mean_basin_volumes_Å3": {"Ag": 15.9, "Zn": 8.8, "F": 13.9}}, "structure": {"cell": {"a": 12.468, "b": 3.994, "c": 6.457, "beta": 96.57}, "sites": [["Ag", "2a", 0, 0, 0], ["Zn", "2a", 0.1408, 0, 0.4745], ["Zn", "2a", 0.308, 0, 0.8685], ["Zn", "2a", 0.4462, 0, 0.4643], ["F", "2a", 0.1461, 0, 0.1707], ["F", "2a", 0.1538, 0, 0.783], ["F", "2a", 0.299, 0, 0.5367], ["F", "2a", 0.4052, 0, 0.1474], ["F", "2a", 0.4733, 0, 0.7868], ["F", "2a", 0.6087, 0, 0.4561], ["F", "2a", 0.8359, 0, 0.8728], ["F", "2a", 0.9716, 0, 0.4378]], "relaxed_in": "r²SCAN", "starting_structure": "a calculated one from the Alexandria database"}, "ground_state": {"method": "r²SCAN", "program": "our DFT code", "energy_above_hull_meV_per_atom": 94, "magnetic_order": "ferromagnetic", "kind_of_order_is_decided_in_this_method": false}, "notes_on_the_results": {"notes": ["The basins leave out 4% of the cell, where the density is under 0.001 electrons per bohr³.", "The remaining notes are on the crystal's structure and ground state.", "The magnetic order is undecided, since the lowest states are too close to rank with confidence.", "The gap depends on the order: in r²SCAN and on the same k-points, another state, with opposed spins and no net moment, has a gap that is 0.05 eV wider.", "Without a U, the gap in r²SCAN of a compound with moments on an open d shell can be several times too narrow."]}, "run_times": {"this_property": ["Our DFT code, r²SCAN single point with Bader charges (12 atoms, 288 k-points, spin-polarised): 30 s on 16 vCPUs (AMD EPYC)."]}}